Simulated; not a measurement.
{"film": "amorphous In–Sn–Zn oxide (In:Sn:Zn = 3:1:2)", "defect": "one added H", "series": "Added H atoms in amorphous In–Sn–Zn oxide (In:Sn:Zn = 3:1:2), from site to site", "method": "Plane-wave PAW DFT in our DFT code, at the one k-point (¼, ¼, ¼) and at the film's own fixed lattice. r²SCAN found the structures, with the middle of a smooth cutoff at 330 eV in the searches and then at 540 eV. HSE06, DD-PBE0 and HISS are single points at those structures, at 510 eV. DD-PBE0 has 1/ε∞ = 0.251 of exact exchange, by the film's calculated ε∞, and HISS is a double range-separated hybrid. An even number of electrons was relaxed without spin, and then tested for a lower magnetic state in r²SCAN, but in the hybrids only at saddles with a narrow gap. \"HSE06, relaxed\" is no single point, but has each structure converged again in HSE06. At each charge DFT relaxed starting structures about the site, and for a full shell that stayed there a learned potential proposed more. The lowest form at the site was taken, which needn't be the lowest in the cell. Where hops were searched, it then settled, step by step, into any lower minimum that it reaches with its electrons kept, either over less than 0.2 eV or, if that minimum is no hop away, by a way no higher than its lowest hop. Values are for the settled form unless they say otherwise. H was searched throughout one sphere, of radius 3.5 Å about an O, so its forms lie at different places. At +1 it's a hydroxyl. At −1 it was searched as H⁻ on metal, and separately as a hydroxyl beside two electrons that metals trap within 4.2 Å of the H, and a level takes the lower of those in each method unless it says otherwise. That second search mostly began by drawing two metals together as the O between them made way, or by making room for a lone pair on any Sn, Sb or Ge. It had no learned potential, hops or settling, so how fast its form arises is unknown, and charge 0 wasn't started from it. A formation energy has the Fermi level at the conduction edge, counts O from ½O₂ and H from ½H₂ at rest, and has Kumagai and Oba's correction for a charge's images. A level (q/q′) is the Fermi level at which those charges tie. Levels are counted from the same method's conduction edge in the perfect cell, with its atoms at rest, so a negative one is in the gap and a positive one in the band. That edge is at Γ, from a 2×2×2 mesh. Electrons that spread over more than a quarter of the atoms are the band's, and give no value. Atoms' shares and charges, lengths and harmonic wavenumbers are r²SCAN's. A free energy adds the ideal gas and three modes for each atom that comes or goes, and no other change in the film's vibrations or edges. To see whether the glass itself had relaxed, each full shell's form was undone, with any missing O put back in the best of up to 25 holes. A form one hop away wasn't, and may include such a gain. It's the end of one of the lowest few hops, and others may end lower. A metal counts as bonded to O and to H within 2.65 and 2.45 Å for In, 2.6 and 2.35 Å for Sn and 2.5 and 2.25 Å for Zn. A bond to O is broken or made if it passes that by 0.15 Å on both sides. Coordinates are in Å from the O, the vacant site, the H or the middle of two H.", "film's_making": "The film is modelled by 6 cubic and periodic cells of 145 atoms, with no surface and no hydrogen of their own. They're fully oxidised (In at +3, Sn at +4, Zn at +2), so no cation dopes them, and they have no carriers. A learned potential cooled each from a melt, at 30 K/ps from 1,900 to 700 K, at no pressure. Its cations began mixed at random, and cells so small can't show whether they would separate. r²SCAN relaxed the cells to zero pressure, though a cube keeps a shear stress, mostly of 1 to 2 GPa, and aged them: it put a vacancy (neutral, and +2) or a proton at each O, or a hydride beside each metal atom, relaxed, undid that and relaxed again, and kept forms that were over 0.04 eV lower with no O–O or metal–metal bond. A wider search can still find lower ones. A sputtered or ALD film isn't made so, and its structure may differ.", "known_errors": "A random sample of defects was repeated, across some tens of amorphous oxides of In or Sn with various other cations. At the same structures, 34 r²SCAN levels differed in VASP by 0.03 eV, and 70 formation energies by 0.05 (root mean squares; 2 and 4% of the gap). From each method's conduction edge, 136 levels lay on average 0.53 eV higher in r²SCAN than in the RPA with G₀W₀'s edge, and 0.38 higher in HSE06 (20 and 14% of G₀W₀'s gap). DD-PBE0's and HISS's differed from the RPA's by 2 and 4% of it (root mean squares), though their gaps are 19 and 23% wider. None of those was a one-electron level, or that of a hydroxyl's own search. At 16 sites in ten oxides with other cations than In, Ga and Zn, about 50% more starts were added to r²SCAN's search for a hydroxyl at −1. Fourteen kept their energy within 0.05 eV. One came out 0.09 eV higher, and one 0.74 lower, which lowers its level by about a third of r²SCAN's gap. The following tests are of the same methods in amorphous In–Ga–Zn oxides. At 34 sites r²SCAN's search was repeated with twice the effort and another seed. Of their 60 forms, 49 kept their energy within 0.05 eV. Seven came out lower, by up to 0.4 eV (about 30% of r²SCAN's gap), and four higher, by up to 0.75. Forms in five compositions were relaxed again in cells eight times as large, in r²SCAN at the lower cutoff and with no new search. Some bare vacancies then gave their electrons to the band, and fell by 0.4 to 1.5 eV (30% of r²SCAN's gap or more), so the small cell can hold forms that a film wouldn't. They were all three neutral ones whose filled level lay within 0.3 eV of the conduction edge, three of 13 from there to 0.7, and seven of nine at +1 within 0.6, but none of 13 deeper forms. With electrons kept at the defect, 39 levels moved by 0.05 eV (root mean square; 4% of that gap), and 81 formation energies by 0.06, but 20 others, in which more than five atoms move over 0.5 Å, by 0.18 (15%). Those tests were made before the hydroxyl was searched at −1. With about twice the starts its energy stayed within 0.05 eV at 17 of 24 sites, fell at six, by up to 0.3 eV (about 25% of r²SCAN's gap), and rose at one, by 0.4. A site then also starts from the whole cell's other minima, which lowered about one in eight, by a median of 0.3 eV and up to 1.2. Others may be missed by as much. In cells eight times as large, 20 forms with two electrons trapped beside one H were relaxed again too. Five of the nine whose filled level lay over r²SCAN's conduction edge or within 0.3 eV of it gave them to the band, but none of 11 deeper ones. With their electrons kept, their levels moved by 0.05 eV (root mean square; 3% of r²SCAN's gap). With the hydroxyl, 13 r²SCAN levels differed in VASP by 0.02 eV (2% of the gap), and 11 lay on average 0.57 eV over the RPA's, HSE06's 0.36 over, DD-PBE0's 0.04 under and HISS's 0.06 over (19, 12, 1 and 2% of G₀W₀'s gap). The correction for images puts its whole charge at the H, which by a model of two point charges lowers its level by about 0.02 eV.", "lab_check": "Nothing that this method gives for defects in this film has been checked against measurements. Against six measured amorphous oxides with Sn or Mg, HSE06's gaps were on average 31% too narrow, and HISS's and DD-PBE0's 12 and 15% off (root mean squares). What follows is of the same method in oxides of In, Ga and Zn alone. We found no measured thermodynamic level or formation energy of this defect in an amorphous film, so those and their trends with composition are unchecked. r²SCAN and HSE06 make H a shallow donor in crystalline ZnO, In₂O₃ and β-Ga₂O₃, as H or muonium is observed to be, while DD-PBE0 and HISS put its (+1/−1) level 0.3 eV under β-Ga₂O₃'s conduction edge. In dense amorphous InGaZnO₄ each method makes the lowest H⁺ stabler than the lowest H⁻ up to the conduction edge, in all eight cells, and in HSE06 no neutral atom was stable at any of 58 sites, as measured carriers and muons imply. A hydroxyl beside two trapped electrons, which was searched after that check, is stabler than the cell's lowest H⁺ at the edge in one of them in DD-PBE0 and HISS, and in none in r²SCAN or HSE06. With no bar set, H⁻'s filled level there (at the 50 or so sites where it stood out from the valence band) was on average 27% shallower in HSE06 than a measured state that grows with H but may be OH's, and 3 to 6% deeper in HISS and DD-PBE0. Five of hydrogen's harmonic wavenumbers in crystalline ZnO and In₂O₃ were 5.3% from measured ones in r²SCAN (root mean square, with the stretches' anharmonicity taken out), which just misses our bar of 5%. HSE06's gap of amorphous InGaZnO₄ is 21% under measured ones, and DD-PBE0's and HISS's are 8 to 9% over.", "cell": {"atoms": "In30 Sn10 Zn20 O85", "side_Å": 12.28, "film's_density_g/cm³": 6.55}, "site": "cell 3, site 96, an O that was chosen at random, apart from its cell's others", "cell's_gap_eV": {"r²SCAN": 1.08, "HSE06": 2.13, "DD-PBE0": 2.83, "HISS": 3.05, "HSE06, relaxed": 2.18}, "calculated_static_permittivity_in_the_correction": 14.7, "charges": [{"charge": "+1", "starting_structures": "52, of which 10 went to another place or bonding", "hydrogen_is": "a hydroxyl", "hydrogen": [{"nearest_O_Å": 0.993, "next_O_Å": 1.68, "between_those_O_Å": 2.67, "nearest_O's_metals": "In at 2.13 Å (5 O), Sn at 2.17 Å (6 O), Zn at 2.43 Å (5 O)", "Bader_charge_e": 0.61}], "from_the_chosen_site_Å": 3.07, "film's_change": {"furthest_move": "O by 0.47 Å", "bonds_broken": "1 In–O"}, "atoms_within_3.5_Å_xyz": "H 0.00 0.00 0.00; O -0.94 0.30 0.11; O 1.57 -0.61 -0.01; In 0.51 -2.42 -0.25; In -1.48 0.01 2.15; Zn 2.29 1.03 -0.77; O 0.76 2.50 -0.57; O 0.46 0.84 2.49; O -1.18 -2.02 -1.44; Zn 2.08 -0.10 1.80; Zn -0.93 2.16 -1.46; Sn -2.61 -0.70 -0.85; O -0.91 -2.46 1.37; O -2.70 1.20 -1.49; Sn 1.03 2.75 1.62", "H's_wavenumbers_cm⁻¹": [3115, 1083, 1027], "formation_energy_eV": {"r²SCAN": -1.34, "HSE06": -1.28, "DD-PBE0": -0.98, "HISS": -1.03, "HSE06, relaxed": -1.24}, "of_which_the_images'_correction_in_r²SCAN_eV": 0.09, "to_add_for_a_free_energy_eV": {"for its H, against 0.05 bar of H₂": {"100 °C": 0.44, "250 °C": 0.57}}}, {"charge": "0", "searched_without": "any start from the hydroxyl beside trapped electrons, which with one electron may be a form too, and the lowest", "starting_structures": "2, of which 1 gave electrons to the conduction band", "hydrogen_is": "H on metal", "hydrogen": [{"nearest_O_Å": 2.363, "its_metals": "Zn at 1.65 Å (4 O)", "Bader_charge_e": -0.22}], "from_the_chosen_site_Å": 2.84, "film's_change": {"furthest_move": "O by 0.35 Å"}, "formation_energy_eV": {"r²SCAN": 1.76, "HSE06": 2.15, "DD-PBE0": 2.15, "HISS": 2.33}}, {"charge": "−1", "searched_as": "H⁻ on metal", "starting_structures": "45, of which 2 went to another place or bonding and 11 gave electrons to the conduction band", "hydrogen_is": "H on metal", "hydrogen": [{"nearest_O_Å": 2.537, "its_metals": "Zn at 1.72 Å (4 O), In at 2.01 Å (5 O)", "Bader_charge_e": -0.47}], "from_the_chosen_site_Å": 3.17, "film's_change": {"furthest_move": "O by 0.64 Å", "move_over_0.5_Å": "1 O"}, "atoms_within_3.5_Å_xyz": "H 0.00 0.00 0.00; Zn -1.27 1.09 -0.41; In 1.15 -0.98 1.32; O -0.84 -1.89 1.47; O -0.19 2.54 0.46; Zn -1.73 -1.95 -0.27; O 2.60 0.34 0.55; O -2.73 -0.35 -0.57; O 1.74 -2.22 -0.39; In 1.85 2.26 0.83; O -1.14 -1.90 -2.18; O -1.43 1.38 -2.44; In 0.93 -1.91 -2.34; Zn -1.68 -0.64 2.71; O 1.18 0.18 -3.15; O 0.48 -0.73 3.39", "H's_wavenumbers_cm⁻¹": [1404, 772, 572], "highest_filled_Kohn–Sham_level_with_over_8%_on_H,_where_near_or_over_the_valence_edge_eV": {"r²SCAN": -0.36, "HSE06": -1.24, "DD-PBE0": -1.93, "HISS": -2.01, "HSE06, relaxed": -1.29}, "formation_energy_eV": {"r²SCAN": 1.48, "HSE06": 1.47, "DD-PBE0": 1.15, "HISS": 1.2, "HSE06, relaxed": 1.43}, "of_which_the_images'_correction_in_r²SCAN_eV": 0.11, "to_add_for_a_free_energy_eV": {"for its H, against 0.05 bar of H₂": {"100 °C": 0.28, "250 °C": 0.4}}}, {"charge": "−1", "searched_as": "a hydroxyl beside two trapped electrons", "starting_structures": "111, of which 6 went to another place or bonding, 72 gave electrons to the conduction band and 4 trapped their charge elsewhere in the film", "hydrogen_is": "a hydroxyl", "hydrogen": [{"nearest_O_Å": 1.012, "next_O_Å": 1.53, "between_those_O_Å": 2.52, "nearest_O's_metals": "In at 2.17 Å (4 O), In at 2.22 Å (6 O)", "Bader_charge_e": 0.63}], "trapped_electrons": {"of_the_highest_filled_level": "In with 3 O has 18% (and gains 0.55 e), In with 4 O has 16% (and gains 0.51 e)", "closest_of_those_metals": "In–In at 2.73 Å, against 3.86 in the perfect film"}, "from_the_chosen_site_Å": 1.64, "film's_change": {"furthest_move": "O by 1.36 Å", "move_over_0.5_Å": "4 O, 2 In and 1 Zn", "bonds_broken": "4 In–O and 1 Zn–O", "bonds_made": "1 In–O, 1 Sn–O and 2 Zn–O"}, "atoms_within_3.5_Å_xyz": "H 0.00 0.00 0.00; O -0.83 0.58 -0.02; O 1.26 -0.78 -0.38; In -0.42 1.57 -1.91; In -2.59 -0.72 -0.42; O -1.13 -2.57 0.25; Zn 2.80 0.20 0.40; In 0.94 -2.78 0.26; O 1.39 2.50 -1.45; Zn -1.81 0.33 2.65; O -2.77 -1.04 1.71; O -2.77 0.74 -1.89; Zn 1.56 3.05 0.38; In 2.32 -1.40 -2.17; O -0.36 1.52 3.12", "H's_wavenumbers_cm⁻¹": [2784, 1166, 989], "trapped_electrons'_Kohn–Sham_level_eV": {"r²SCAN": 0.03, "HSE06": -0.49, "DD-PBE0": -1.14, "HISS": -0.98, "HSE06, relaxed": -0.67}, "formation_energy_eV": {"r²SCAN": 0.59, "HSE06": 0.22, "DD-PBE0": -0.08, "HISS": -0.16, "HSE06, relaxed": 0.16}, "of_which_the_images'_correction_in_r²SCAN_eV": 0.09, "relaxed_at_+1,_in_r²SCAN_at_the_lower_cutoff": {"over_the_form_given_at_+1_eV": 0.52, "film's_furthest_atom_from_its_first_place_Å": 0.74}}], "level_(+1/−1)_from_the_conduction_edge_eV": {"r²SCAN": 0.97, "HSE06": 0.75, "DD-PBE0": 0.45, "HISS": 0.44, "HSE06, relaxed": 0.7}, "that_level_with_each_form_at_−1_eV": {"searched as H⁻ on metal": {"r²SCAN": 1.41, "HSE06": 1.38, "DD-PBE0": 1.07, "HISS": 1.12, "HSE06, relaxed": 1.33}, "searched as a hydroxyl beside two trapped electrons": {"r²SCAN": 0.97, "HSE06": 0.75, "DD-PBE0": 0.45, "HISS": 0.44, "HSE06, relaxed": 0.7}}, "stable_charge_at_the_conduction_edge,_before_any_hop": {"r²SCAN": "+1", "HSE06": "+1", "DD-PBE0": "+1", "HISS": "+1", "HSE06, relaxed": "+1"}, "those_methods_agree_on_it": true, "notes": ["At charge 0, in relaxed HSE06, the electrons lie in the conduction band, so there is no value.", "At charge 0, the program warns of gap_may_close in relaxed HSE06.", "At charge 0, relaxing in HSE06 led to another structure, with a move of 2.4 Å, so that has no value.", "In the second form at −1, in r²SCAN, the highest filled level lies over the conduction edge or within 0.3 eV of it, so in a larger cell the band may take its electrons."], "note_on_the_runs": "A run of rough relaxations has up to four, with the time of all and the steps of the longest.", "run_times": ["rough r²SCAN relaxations of a search, in our DFT code, 62 runs (145 to 146 atoms): 52 to 2,043 s each on 4 vCPUs (AMD EPYC, Intel Xeon).", "relaxations with a learned potential, and not DFT, 2 runs (146 atoms): 5 to 6 s each on one shared H100.", "r²SCAN relaxation and single point, in our DFT code, 5 runs (145 to 146 atoms): 121 to 487 s each on 8 vCPUs (AMD EPYC, Intel Xeon).", "single points in HSE06, DD-PBE0, HISS, with the search for lower states, in our DFT code, 3 runs (146 atoms): 540 to 7,373 s each on 16 vCPUs (AMD EPYC, Intel Xeon).", "HSE06 relaxation and single point, in our DFT code, 3 runs (146 atoms): 358 to 3,634 s each on 16 vCPUs (AMD EPYC, Intel Xeon).", "r²SCAN force constants by finite differences, in our DFT code, 3 runs (146 atoms): 163 to 457 s each on 8 vCPUs (AMD EPYC).", "the molecule H₂ in each method, in our DFT code (2 atoms): 128 s on 8 vCPUs (AMD EPYC).", "single points in HSE06, DD-PBE0, HISS, with the search for lower states, in our DFT code, 2 runs (145 to 146 atoms): 41 to 50 s each on one H100.", "HSE06 relaxation and single point, in our DFT code, 2 runs (145 to 146 atoms): 22 to 25 s each on one H100.", "single points in r²SCAN, HSE06, DD-PBE0, HISS, with the search for lower states, in our DFT code (145 atoms): 116 s on one H100.", "single points in HSE06, with the search for lower states, in our DFT code (145 atoms): 33 s on one H100."]}